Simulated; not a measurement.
{"formula": "HfTiAl6", "space_group": "P4/mmm", "property": "optical response and colour of a metal", "method": {"name": "r²SCAN", "program": "dft", "known_error": "In our tests on 21 metals, its reflectance near 633 nm missed the measured one by 4 percentage points in the median, but by 19 to 28 in copper, TiN and AuAl₂, and in an earlier test by 38 in VN."}, "notes": ["The spectrum is that of independent particles, without local fields or spin–orbit coupling. The free electrons' damping isn't calculated, but taken as 0.1 eV. The transitions between bands are smeared by 0.1 eV, and their lifetimes, which would smooth peaks and dips, are left out.", "A reflectance is a flat surface's at normal incidence, and the colour is that of its mirror reflection in daylight. They and ε are means over polarisations. The film is free-standing and has that mean ε, and the sunlight is AM1.5G. The sphere is far smaller than the wavelength, and a value for a range is a mean over photon energy. The dip is the lowest clear local minimum from 390 to 750 nm, and its place is only rough.", "The lowest plasmon is taken as the first energy at which ε₁ rises through zero with an ε₂ under 2, or under 5 if that zero is sharp. The strongest peak of energy loss can lie far higher. Over 8 eV ε₁ often grazes zero, so the plasmon can be many eV wide, and another zero could have counted. Its energy hasn't been tested against measurement."], "structure": {"cell": {"a": 4.011, "c": 8.012}, "sites": [["Hf", "1a", 0, 0, 0], ["Ti", "1b", 0, 0, 0.5], ["Al", "1c", 0.5, 0.5, 0], ["Al", "1d", 0.5, 0.5, 0.5], ["Al", "4i", 0, 0.5, 0.2567]], "relaxed_in": "r²SCAN", "starting_structure": "a calculated one from the Alexandria database"}, "values": {"unscreened_plasma_energy_of_free_electrons_eV": 6.39, "polarisation_of_plasmon_and_onset": "none, as they are those of the mean ε", "lowest_plasmon_eV": 16.68, "interband_onset_eV": null, "reflectance_percent": {"450 nm": 50, "550 nm": 48, "633 nm": 45, "650 nm": 47}, "permittivity_at_633_nm": {"ε1": 1.4, "ε2": 13}, "dip_in_reflectance": {"wavelength_nm": 610, "reflectance_percent": 44}, "interband_ε2": {"0.5 eV": 51, "0.75 eV": 41, "1 eV": 22, "1.25 eV": 15, "1.5 eV": 12, "2 eV": 13, "3 eV": 17, "5 eV": 13}, "colour_CIELAB": {"L*": 74, "a*": -3, "b*": -2, "C*": 4}, "sunlight_absorbed_by_an_opaque_piece_percent": 38, "daylight_through_a_10_nm_film_percent": 27, "width_of_hyperbolic_range_eV": 0.0, "absorption_of_a_small_sphere_in_water_um2_per_um3": {"400 to 700 nm": 14, "700 to 1350 nm": 6.8}, "mean_interband_ε2_from_800_to_2500_nm": 28}, "ground_state": {"method": "r²SCAN", "program": "dft", "energy_above_hull_meV_per_atom": 34, "magnetic_order": "none"}, "notes_on_the_results": {"notes": ["The mean ε₁ first rises through zero at 1.89 eV, but with an ε₂ of 13 that is too damped to count as a plasmon. The lowest zero that is sharp, or has little loss, is the plasmon at 16.68 eV.", "Up to 8 eV, the mean ε₂ of the transitions between bands has a local peak of 18 at 2.4 eV. It is already over 1 at 0.3 eV, the lowest energy that is looked at, so no onset is given. A clear window, in which it stays under 1 just above the plasmon, is looked for only where the plasmon lies under 5 eV.", "Between 0.5 and 5 eV, a small sphere of it in water absorbs with its most prominent peak at 1.66 eV, where its cross-section for each volume is 14 μm² per μm³ and ε is −3.7 + 12i for the polarisation that absorbs most. By 5 eV that cross-section has risen further, to 39. The sphere's plasmon needs ε₁ near −3.5 and a small ε₂.", "From 3.31 eV to 3.93 eV, ε₁ is negative for one polarisation and positive for another. But to count as hyperbolic it has to be larger in size than ε₂ in both, and no such range is 0.05 eV wide. Within that stretch it comes nearest at 3.77 eV, where ε is −0.95 + 16i across c and 1.1 + 18i along c."]}, "run_times": {"this_property": ["r²SCAN single point with independent-particle optics (8 atoms, 486 k-points, 80 bands, k·p interpolation between the k-points): 47 s on 4 vCPUs (AMD EPYC)."]}}